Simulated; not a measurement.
{"formula": "FeCo3Ga4", "space_group": "P4/mmm", "property": "surface energy and work function", "of": {"face": "(1 1 0)", "termination": "FeCo3Ga4, with FeCo3Ga4 at 1.98 Å beneath it as cut"}, "method": {"name": "r²SCAN on a slab", "program": "dft", "known_error": "In our r²SCAN tests on four faces of Fe and Ni, work functions were 0.25 to 1.0 eV too low, and Fe's mean surface energy matched measurement; other magnets' are untested."}, "notes": ["The slab was started in the crystal's magnetic order, and no other was tried at the face.", "The surface stress is rough: in our test on one face of a metal, it went from 0.8 to 1.9 N/m with the mesh and the thickness.", "The moments are sizes, for each element's outermost atoms, however deep those lie. Each is within a sphere whose radius is about 0.4 of its atom's shortest bond, so a change in that bond at the face changes the value by that alone.", "The slab is bare and stoichiometric. A learned potential (PET-OMat) chose its cut and starting positions, from which r²SCAN relaxed it. A reconstruction may have been missed, and no other thickness was tried.", "The remaining notes are on the crystal's structure and ground state.", "r²SCAN puts the magnetic metals Cr, Fe and Co too low in energy beside many of their compounds, so one that has been made can seem unstable, most of all where that element is among its competing phases.", "r²SCAN can give a metal moments that are too large, or that the real one lacks, and can choose the wrong order."], "caution": "Some of these results are doubtful; see the notes after them.", "structure": {"cell": {"a": 2.806, "c": 12.143}, "sites": [["Fe", "1a", 0, 0, 0], ["Co", "1b", 0, 0, 0.5], ["Co", "2g", 0, 0, 0.2577], ["Ga", "2h", 0.5, 0.5, 0.1349], ["Ga", "2h", 0.5, 0.5, 0.3783]], "relaxed_in": "r²SCAN", "starting_structure": "a calculated one from the Alexandria database", "slab": {"atoms": 48, "thickness_A": 11.9, "surface_cell": {"a": 3.97, "b": 12.14, "gamma": 90.0}}}, "values": {"surface_energy_J_per_m2": 1.6, "work_function_eV": 4.78, "tensile_surface_stress_averaged_over_directions_N_per_m": 2.6, "outer_atoms_move_out_from_slab_middle_A": {"Fe": -0.09, "Co": 0.01, "Ga": 0.13}, "moment_within_spheres_of_topmost_atoms_μB": {"Fe": 2.67, "Co": 1.47}, "their_moment_within_spheres_in_the_crystal_μB": {"Fe": 2.4, "Co": 0.76}}, "ground_state": {"method": "r²SCAN", "program": "dft", "energy_above_hull_meV_per_atom": 81, "magnetic_order": "ferrimagnetic", "kind_of_order_is_decided_in_this_method": false}, "notes_on_the_results": {"notes": ["Those differ slightly, which adds to the error of any difference between the runs, and can by itself fail a check.", "The cut breaks 24.9 Co–Ga (2.46 to 2.48 Å), 16.6 Ga–Ga (2.81 Å), 12.5 Co–Co (2.81 Å), 8.3 Fe–Ga (2.57 Å) and 4.2 Fe–Fe (2.81 Å) bonds per nm², for the two new faces together."]}, "run_times": {"this_property": ["The learned potential PET-OMat, first guess at the structure, which DFT may not use (16 atoms): 9 s on 4 vCPUs (AMD EPYC).", "The learned potential PET-OMat, screening and relaxations of candidate slabs, 3 runs (at most 96 atoms): from 33 s (1 face) to 2.5 min (11 faces) on 16 vCPUs (AMD EPYC), summing to 4.0 min.", "r²SCAN relaxation in a fixed cell, 4 runs (spin-polarised, cell with vacuum): from 1.9 min (32 atoms, 50 k-points, 5 steps) to 11 min (64 atoms, 21 k-points, 12 steps) on 16 vCPUs (AMD EPYC), summing to 18 min.", "r²SCAN single point, 9 runs (spin-polarised): from 43 s (16 atoms, 1,176 k-points) to 4.4 min (64 atoms, 50 k-points, cell with vacuum) on 16 vCPUs (AMD EPYC), summing to 18 min.", "r²SCAN relaxation in a fixed cell, with its SCF unconverged (16 atoms, 100 k-points, spin-polarised, cell with vacuum, 4 steps): 11 min on 16 vCPUs (AMD EPYC).", "r²SCAN relaxation in a fixed cell (16 atoms, 100 k-points, spin-polarised, cell with vacuum, 4 steps): 9.2 min on 16 vCPUs (AMD EPYC).", "r²SCAN single point (16 atoms, 196 k-points, spin-polarised, cell with vacuum): 2.4 min on 16 vCPUs (AMD EPYC).", "Together these used 17 vCPU-hours.", "These runs were for 5 cuts of its faces together."]}}